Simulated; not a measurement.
{"formula": "Ba5(AsO4)3Cl", "space_group": "P6_3/m", "property": "band gap", "method": {"name": "HSE06, without phonons or spin–orbit coupling, but for the values that name the coupling", "program": "dft"}, "structure": {"cell": {"a": 10.588, "c": 7.754}, "sites": [["Ba", "4f", "1/3", "2/3", 0.0017], ["Ba", "6h", 0.0113, 0.2567, 0.25], ["As", "6h", 0.407, 0.3716, 0.25], ["O", "6h", 0.148, 0.6666, 0.25], ["O", "6h", 0.53, 0.1222, 0.25], ["O", "12i", 0.0937, 0.3564, 0.5739], ["Cl", "2b", 0, 0, 0]], "relaxed_in": "r²SCAN", "starting_structure": "a measured one from the Crystallography Open Database"}, "values": {"band_gap_eV": 6.15, "gap_type": "indirect, but nearly direct", "valence_top_at": "M", "conduction_bottom_at": "Γ", "least_direct_gap_eV": 6.16, "least_direct_gap_at": "Γ", "band_gap_with_spin_orbit_eV": 6.15}, "ground_state": {"method": "r²SCAN", "program": "dft", "energy_above_hull_meV_per_atom": 0, "band_gap_eV": 5.06, "magnetic_order": "none"}, "notes_on_the_results": {"notes": ["Spin–orbit coupling doesn't change the gap in r²SCAN on this structure, and so is taken not to change HSE06's."], "on_the_method": {"known_error": "In our tests on 19 crystals other than halides to which it gave over 6 eV, HSE06 missed the measured gap, mostly an edge of absorption, by 0.65 eV on average, and was usually too narrow."}}, "run_times": {"this_property": ["HSE06 single point with band energies (42 atoms, 12 k-points, bands at 4 k-points): 47 s on 32 vCPUs (AMD EPYC).", "r²SCAN+SOC single point with band energies (42 atoms, 3×3×3 k-mesh, with a search for the band edges over many further k-points): 43 s on 16 vCPUs (AMD EPYC).", "Together these used 37 vCPU-minutes.", "Of these, the runs added for a study of the band edges with spin–orbit coupling (methods run: r²SCAN+SOC) used 11 vCPU-minutes.", "A calculation may also rest on runs that weren't added for it."]}}